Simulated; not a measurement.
{"material": "P4₂/mnm IrO₂(110) on Fm-3m ZrN(100)", "family": "joints between two conductors", "design": {"substrate": "ZrN", "film": "IrO2", "fit": 1}, "method": "One abrupt interface between two stoichiometric slabs in vacuum, at 0 K, with the film strained to the substrate. Each crystal was relaxed beforehand in r²SCAN+rVV10 in VASP. The learned potential PET-MAD ranked its faces and endings, and with D3 chose the arrangement, and but for a ferromagnet set the film's thinning and inner displacements and each slab's far face, which DFT holds as they are. r²SCAN+rVV10 in our DFT code (PAW, 480 eV, dipole correction) relaxed up to 6 Å on each side of the interface, and the same atoms of each slab alone, for up to three pairs of endings. The values are those of the pair with the highest work of separation less what its two cuts cost in the potential.", "check_against_measurements": {"summary": "The works were compared with published values for 30 pairs. The 6 pairs of solid elements, whose values rest on estimated surface energies, were 0.27 J/m² off (root mean square), but the 24 of a metal on a carbide, nitride or boride, mostly measured as liquid drops and then raised by 28% (the median by which the solid metals' calculated surface energies exceed their liquids' measured surface tensions), were 1.3 J/m² too high on average, and their differences hardly beat predicting none (1.15 against 1.26 J/m²). The work functions of 41 faces, nearly all of elements, were 0.31 eV off, and 0.11 eV too low on average. Works between other compounds, and the distance, are unchecked. About a fifth of the library was added after this comparison: most of its magnets, ordered alloys and semimetals, every crystal of over 24 atoms, and those with Pr, Nd or a noble gas.", "properties": {"work of separation": {"bar": "missed, with an error in a change of 1.18 J/m², against a bar of 0.45 and 1.44 for predicting no change", "least_change_taken_as_resolved": "1.45 J/m²"}, "contact potential": {"bar": "missed, with an error in a change of 0.41 eV, against a bar of 0.30 and 0.82 for predicting no change", "least_change_taken_as_resolved": "0.45 eV"}}}, "warnings": ["Nothing tests whether the two crystals would react, or whether this interface could be grown. Other faces, endings or oxygen contents can give very different values."], "caution": "Some of these results are doubtful; see the notes after them.", "substrate": {"formula": "ZrN", "space_group": "Fm-3m", "lattice_lengths_A": [4.58, 4.58, 4.58], "face": "(100)", "cells_in_the_ending": 1, "outer_planes_before_relaxing": "ZrN, ZrN at 2.3 Å", "bare_work_function_eV": 2.14}, "film": {"formula": "IrO2", "space_group": "P4_2/mnm", "lattice_lengths_A": [4.47, 4.47, 3.159], "face": "(110)", "cells_in_the_ending": 1, "outer_planes_before_relaxing": "O, Ir₂O₂ at 1.2 Å, O at 2.4 Å", "bare_work_function_eV": 6.12}, "fit": "1 cell of IrO₂(110) on 2 of ZrN(100), with [001] along [011], in 21.0 Å² and 48 atoms; the film is strained by +2.5% and +2.5% in the plane and −0.9% along its normal", "values": {"work_of_separation_J_per_m2": 4.15, "shortest_distance_across_A": 1.98, "contact_potential_eV": 3.98}, "standard_errors": {}, "definitions": {"work_of_separation_J_per_m2": "The energy to part the interface into two relaxed slabs, with the film still strained.", "shortest_distance_across_A": "The shortest distance between an atom of the substrate and one of the film.", "contact_potential_eV": "The film's work function less the substrate's, on the bare faces that join."}, "search": ["the learned potential PET-MAD, with D3's dispersion, relaxed 32 placings, and has a work of separation of 3.88 J/m² for this one", "ZrN ends, before relaxing and in one cell of its face, in ZrN, ZrN at 2.3 Å", "IrO₂ ends, before relaxing and in one cell of its face, in O, Ir₂O₂ at 1.2 Å, O at 2.4 Å"], "other_endings": [], "bonding": "shortest distance across 1.98 Å (O–Zr, the film's atom first); contacts within 1.17 times their covalent radii and 0.7 Å of both atoms' shortest: O–Zr 14.3 per nm² at 1.98–2.34 Å, Ir–Zr 9.5 per nm² at 2.62 Å", "structure": {"cell_A": [[3.239, 0.0, 0.0], [0.0, 6.477, 0.0], [0.0, 0.0, 40.32]], "symbols": "Zr N Zr N Zr N Zr N Zr N Zr N Zr N Zr N Zr N Zr N Zr N Zr N O Ir Ir O O O O Ir Ir O O O O Ir Ir O O O O Ir Ir O O O", "substrate_atoms": 24, "positions_from_the_learned_potential_A": [[1.62, 1.62, 7.63], [0.0, 3.24, 7.43], [3.24, 6.48, 9.81], [1.62, 1.62, 9.78], [1.62, 1.62, 12.09], [3.24, -0.0, 12.09], [0.0, 0.0, 14.38], [1.62, 1.62, 14.38], [1.62, 1.57, 16.75], [0.0, 0.0, 16.63], [1.63, 0.0, 20.1], [1.62, 1.75, 18.88], [1.62, 4.86, 7.63], [0.0, 0.0, 7.43], [3.24, 3.24, 9.81], [1.62, 4.86, 9.78], [1.62, 4.86, 12.09], [3.24, 3.24, 12.09], [-0.0, 3.24, 14.38], [1.62, 4.86, 14.38], [1.62, 4.91, 16.75], [0.0, 3.24, 16.71], [3.24, 3.24, 19.12], [1.62, 4.73, 18.88], [0.0, 0.01, 32.89], [0.0, 3.24, 31.69], [1.62, 0.0, 31.78], [1.62, 4.47, 31.82], [1.62, 2.02, 31.81], [3.24, 0.0, 30.54], [0.0, 3.23, 29.78], [0.0, 6.47, 28.61], [1.62, 3.23, 28.6], [1.62, 1.23, 28.61], [1.62, 5.24, 28.61], [0.0, 3.23, 27.41], [0.0, 0.0, 26.65], [0.0, 3.24, 25.46], [1.62, 0.0, 25.45], [1.62, 4.47, 25.46], [1.62, 2.0, 25.46], [3.24, 0.0, 24.28], [0.0, 3.24, 23.52], [0.0, 0.0, 22.17], [1.63, 3.24, 22.33], [1.62, 1.25, 22.07], [1.62, 5.24, 22.08], [0.01, 3.24, 21.1]], "relaxed_positions_A": [[1.62, 1.62, 7.63], [0.0, 3.24, 7.43], [3.24, 6.48, 9.81], [1.62, 1.62, 9.78], [1.62, 1.62, 12.09], [3.24, 0.0, 12.09], [0.0, 0.0, 14.38], [1.62, 1.62, 14.38], [1.62, 1.58, 16.75], [0.0, 0.0, 16.61], [1.62, 0.0, 20.1], [1.62, 1.75, 18.87], [1.62, 4.86, 7.63], [0.0, 0.0, 7.43], [3.24, 3.24, 9.81], [1.62, 4.86, 9.78], [1.62, 4.86, 12.09], [3.24, 3.24, 12.09], [0.0, 3.24, 14.38], [1.62, 4.86, 14.38], [1.62, 4.9, 16.75], [0.0, 3.24, 16.7], [3.24, 3.24, 19.13], [1.62, 4.73, 18.87], [0.0, 0.01, 32.85], [0.0, 3.24, 31.64], [1.62, 0.01, 31.73], [1.62, 4.47, 31.77], [1.62, 2.02, 31.77], [3.24, 0.0, 30.5], [0.0, 3.23, 29.73], [0.0, 6.48, 28.56], [1.62, 3.24, 28.56], [1.62, 1.23, 28.57], [1.62, 5.24, 28.57], [0.0, 3.23, 27.37], [0.0, 0.0, 26.6], [0.0, 3.24, 25.43], [1.62, 0.0, 25.43], [1.62, 4.47, 25.43], [1.62, 2.01, 25.42], [3.24, 0.0, 24.26], [0.0, 3.24, 23.5], [0.0, 0.0, 22.16], [1.62, 3.24, 22.32], [1.62, 1.24, 22.08], [1.62, 5.24, 22.08], [0.0, 3.24, 21.1]], "largest_force_eV_per_A": 0.014}, "notes_on_the_results": {"known_limit": "The crystals have begun to react or mix, which the values include, where atoms have lost at least half of their shortest bonds to their own crystal and are bonded to the other: 1 Zr of ZrN (from N to O).", "warnings": ["The interface has rearranged, moving an atom of Zr in ZrN by 2.0 Å. The work includes that, and another search could end elsewhere."]}, "run_times": ["structure search with the learned potential PET-MAD and D3 (48 atoms): 123 s on 16 vCPUs (AMD EPYC).", "r²SCAN+rVV10 relaxation of a slab in our DFT code, 3 runs (24 to 48 atoms): 28 to 74 s each on 16 vCPUs (AMD EPYC, Intel Xeon).", "r²SCAN+rVV10 single point of a slab in our DFT code, 3 runs (24 to 48 atoms): 14 to 60 s each on 16 vCPUs (AMD EPYC)."]}